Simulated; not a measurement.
{"series": "Loss of X from SiCpX3 as a radical, in the gas", "what_changes": "the ligand X", "about": "These values are gathered from the members' own records, and the series may have further members that aren't given here. A pair of members is compared in the methods that have both. The methods disagree on it if two put it in opposite orders, each by more than any stated margin, and it's otherwise too close to tell if one is within that margin. Signs are counted likewise. A percentage is null where the mean size is within the margin. Agreement between methods doesn't show that they're right.", "quantities": [{"quantity": "the reaction's enthalpy at 298 K, in kJ/mol", "methods_and_checks": ["Single points, in Gaussian bases, on PBE0-D3(BJ) structures, with shared vibrational and spin–orbit terms. CCSD(T) is in a triple-zeta basis, with MP2's correction to quadruple zeta. A member may never have been made. The check that follows covers only the members that are marked as within it. On 36 measured main-group bond enthalpies (nearly all to H, halogens or alkyls, and none of them to Ga or In), ωB97M-V is off by a mean of 10 kJ/mol (3.1%), and passes the marks that were set beforehand."], "members": [{"member": "SiCpH3 (X = H)", "note": "It's within the check.", "ωB97M-V": 387.0, "PBE0-D3(BJ)": 361.9, "r²SCAN-D4": 362.3, "ωB97M(2)": 386.0, "CCSD(T)": 384.1}, {"member": "SiCpMe3 (X = Me)", "note": "It's within the check.", "ωB97M-V": 395.1, "PBE0-D3(BJ)": 370.9, "r²SCAN-D4": 354.2, "ωB97M(2)": 392.2, "CCSD(T)": 383.1}, {"member": "SiCpF3 (X = F)", "note": "It's within the check.", "ωB97M-V": 678.4, "PBE0-D3(BJ)": 648.7, "r²SCAN-D4": 660.1, "ωB97M(2)": 672.7, "CCSD(T)": 681.1}, {"member": "SiCpCl3 (X = Cl)", "note": "It's within the check.", "ωB97M-V": 472.5, "PBE0-D3(BJ)": 452.1, "r²SCAN-D4": 450.6, "ωB97M(2)": 467.1, "CCSD(T)": 461.0}, {"member": "SiCp(NMe2)3 (X = NMe2, dimethylamido)", "ωB97M-V": 411.5, "PBE0-D3(BJ)": 379.4, "r²SCAN-D4": 361.1, "ωB97M(2)": 410.0, "CCSD(T)": 406.1}, {"member": "SiCp(OMe)3 (X = OMe, methoxo)", "ωB97M-V": 509.7, "PBE0-D3(BJ)": 476.0, "r²SCAN-D4": 469.8, "ωB97M(2)": 509.8, "CCSD(T)": 514.2}], "agreement": {"margin": 4.0, "all methods": {"on_each_member's_sign": {"agree": 6, "disagree": 0}, "on_each_pair's_order": {"agree": 13, "disagree": 1, "too_close_to_tell": 1}}, "PBE0-D3(BJ) against ωB97M-V": {"on_each_member's_sign": {"agree": 6, "disagree": 0}, "on_each_pair's_order": {"agree": 15, "disagree": 0}, "mean_difference": -27.5, "mean_absolute_difference_as_percent_of_the_mean_size": 5.8, "mean_absolute_difference_in_changes_between_members_as_percent_of_their_mean_size": 5.1}, "r²SCAN-D4 against ωB97M-V": {"on_each_member's_sign": {"agree": 6, "disagree": 0}, "on_each_pair's_order": {"agree": 13, "disagree": 1, "too_close_to_tell": 1}, "mean_difference": -32.7, "mean_absolute_difference_as_percent_of_the_mean_size": 6.9, "mean_absolute_difference_in_changes_between_members_as_percent_of_their_mean_size": 12.5}, "ωB97M(2) against ωB97M-V": {"on_each_member's_sign": {"agree": 6, "disagree": 0}, "on_each_pair's_order": {"agree": 15, "disagree": 0}, "mean_difference": -2.73, "mean_absolute_difference_as_percent_of_the_mean_size": 0.6, "mean_absolute_difference_in_changes_between_members_as_percent_of_their_mean_size": 2.3}, "CCSD(T) against ωB97M-V": {"on_each_member's_sign": {"agree": 6, "disagree": 0}, "on_each_pair's_order": {"agree": 14, "disagree": 0, "too_close_to_tell": 1}, "mean_difference": -4.1, "mean_absolute_difference_as_percent_of_the_mean_size": 1.4, "mean_absolute_difference_in_changes_between_members_as_percent_of_their_mean_size": 6.9}}}, {"quantity": "the length of the bond that breaks, in Å", "methods_and_checks": ["Relaxed in PBE0-D3(BJ), in the DFT code. On 33 measured gas-phase bond lengths, PBE0-D3(BJ) is off by a mean of 0.009 Å (0.5%), and passes the marks that were set beforehand."], "members": [{"member": "SiCpH3 (X = H)", "PBE0-D3(BJ)": 1.487}, {"member": "SiCpMe3 (X = Me)", "PBE0-D3(BJ)": 1.874}, {"member": "SiCpF3 (X = F)", "PBE0-D3(BJ)": 1.579}, {"member": "SiCpCl3 (X = Cl)", "PBE0-D3(BJ)": 2.041}, {"member": "SiCp(NMe2)3 (X = NMe2, dimethylamido)", "PBE0-D3(BJ)": 1.726}, {"member": "SiCp(OMe)3 (X = OMe, methoxo)", "PBE0-D3(BJ)": 1.63}]}]}